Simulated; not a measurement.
{"formula": "Cu2MgSnS4", "space_group": "I-42m", "property": "surface energy and band edges", "of": {"face": "(1 1 2)", "terminations": ["Cu2MgSn, with 2 S at 0.72 Å beneath it as cut", "2 S, with 2 S at 0.14 Å and Cu2MgSn at 0.86 Å beneath it as cut"]}, "method": {"name": "r²SCAN on a slab", "program": "dft"}, "notes": ["The cut breaks 3.8 Cu–S (2.31 Å), 1.9 Mg–S (2.45 Å) and 1.9 Sn–S (2.43 Å) bonds per nm², for the two new faces together.", "The slab's two sides differ, so its energy and stress are their means, and any pair of numbers is in the order of the terminations.", "The slab is bare and stoichiometric. A learned potential (PET-OMat) chose its cut.", "The values leave out spin–orbit coupling.", "The remaining notes are on the crystal's structure and ground state.", "r²SCAN puts Cu's and Ag's filled d levels too high, so such a compound's gap is typically 0.6 to 1.1 eV too narrow, and can close."], "caution": "Some of these results are doubtful; see the notes after them.", "structure": {"cell": {"a": 5.523, "c": 10.813}, "sites": [["Cu", "4d", 0, 0.5, 0.25], ["Mg", "2a", 0, 0, 0], ["Sn", "2b", 0, 0, 0.5], ["S", "8i", 0.2484, 0.2484, 0.3641]], "relaxed_in": "r²SCAN", "starting_structure": "a calculated one, made by putting other elements into a structure from the Materials Project or the Crystallography Open Database and relaxing it with the learned potential PET-OMat", "slab": {"atoms": 48, "thickness_A": 19.0, "surface_cell": {"a": 6.67, "b": 7.81, "gamma": 90.0}}}, "values": {"mean_surface_energy_J_per_m2": null, "ionisation_energy_eV": null, "electron_affinity_eV": null}, "ground_state": {"method": "r²SCAN", "program": "dft", "energy_above_hull_meV_per_atom": 19, "magnetic_order": "none"}, "notes_on_the_results": {"notes": ["As cut, the slab has an electric field inside, from a polar cut or from charge that passes between its sides, and it wasn't relaxed. Another termination of this face needn't have one. Such a field tilts a slab's levels, and makes its energy depend on its thickness. So its figures are unreliable, and none is given as a value."], "on_the_method": {"known_error": "None applies, since it gives no value."}}, "run_times": {"this_property": ["The learned potential PET-OMat, first guess at the structure, which DFT may not use (8 atoms): 12 s on 4 vCPUs (AMD EPYC).", "The learned potential PET-OMat, screening and relaxations of candidate slabs, 3 runs (at most 128 atoms): from 72 s (1 face) to 4.6 min (13 faces) on 16 vCPUs (AMD EPYC), summing to 7.1 min.", "r²SCAN relaxation in a fixed cell, 4 runs (cell with vacuum): from 21 s (32 atoms, 16 k-points, 2 steps) to 2.2 min (48 atoms, 8 k-points, 12 steps) on 16 vCPUs (AMD EPYC), summing to 5.0 min.", "r²SCAN single point, 6 runs: from 23 s (24 atoms, 9 k-points, cell with vacuum) to 83 s (8 atoms, 1,323 k-points) on 4 vCPUs (AMD EPYC), summing to 4.4 min.", "r²SCAN single point, 6 runs (cell with vacuum): from 28 s (32 atoms, 36 k-points) to 2.9 min (48 atoms, 63 k-points) on 16 vCPUs (AMD EPYC), summing to 7.0 min.", "r²SCAN single point with band energies, 2 runs (cell with vacuum): 51 s (32 atoms, 36 k-points, bands at 28 k-points) and 3.6 min (72 atoms, 12 k-points, bands at 18 k-points) on 16 vCPUs (AMD EPYC).", "r²SCAN single point with band energies, 2 runs (8 atoms, bands at 1 k-point): 9 s (5×5×5 k-mesh) and 11 s (147 k-points) on 4 vCPUs (AMD EPYC).", "HSE06 single point with band energies (8 atoms, 5×5×5 k-mesh, bands at 1 k-point): 45 s on 16 vCPUs (Intel Xeon Platinum 8259CL).", "HSE06 single point, 2 runs (cell with vacuum): 4.1 min (24 atoms, 9 k-points) and 3.2 h (48 atoms, 6 k-points) on 16 vCPUs (AMD EPYC).", "Together these used 59 vCPU-hours.", "These runs were for 3 cuts of its faces together."]}}